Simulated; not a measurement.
{"formula": "CuSb(PO4)2", "space_group": "P2_1/m", "property": "electric field gradients and quadrupole couplings", "method": {"name": "r²SCAN", "program": "dft", "known_error": "In our tests on 74 crystals, none a known magnet or with a U, 83 quadrupole couplings lay typically 10% from the measured ones, but small ones can be far off, and in four salts with nearly degenerate d orbitals Fe's Mössbauer splittings were mostly 1.6 to 3 times too large."}, "notes": ["The gradients are for atoms at rest. Vzz is the tensor's principal value of largest size. A coupling is the size of eQVzz/h, for the isotope's tabulated quadrupole moment Q (Stone, IAEA, INDC(NDS)-0833, 2021). A site's number counts its element's sites in the structure's order.", "Spin–orbit coupling is left out, which can move the gradients at and beside Sb. In our tests it moved some heavy elements' by next to nothing, and Bi's in Bi₂Se₃ by over half.", "The gradients are those of the magnetic state, whose order, uneven filling of the orbitals or slight distortion can give a site a gradient or an asymmetry that the structure's symmetry forbids. Where it makes a site's atoms differ, the largest is given. An NQR line leaves out the hyperfine field of that order, which would split it.", "The remaining notes are on the crystal's structure and ground state.", "r²SCAN binds monovalent Cu in oxides too weakly against divalent Cu and the metal, by about 0.1 eV for each Cu atom in our test against measurement. So it makes Cu₂O unstable against CuO and Cu, though the real one is stable.", "r²SCAN can choose the wrong magnetic order, or give one to a crystal that really has none."], "caution": "Some of these results are doubtful; see the notes after them.", "structure": {"cell": {"a": 4.844, "b": 6.211, "c": 9.862, "beta": 95.55}, "sites": [["Cu", "2e", 0.1328, 0.25, 0.2084], ["Sb", "2e", 0.4215, 0.25, 0.7051], ["P", "2e", 0.645, 0.25, 0.4067], ["P", "2e", 0.898, 0.25, 0.9026], ["O", "2e", 0.2037, 0.25, 0.8751], ["O", "2e", 0.3304, 0.25, 0.3822], ["O", "2e", 0.7238, 0.25, 0.562], ["O", "2e", 0.8744, 0.25, 0.0534], ["O", "4f", 0.2244, 0.5538, 0.661], ["O", "4f", 0.2698, 0.5601, 0.1729]], "relaxed_in": "r²SCAN", "starting_structure": "a calculated one from the Alexandria database"}, "values": {"sites": {"Cu": {"Vzz_1e21_V_per_m2": 11.9, "asymmetry": 0.97, "Vzz_axis": "towards a neighbouring O", "isotope": "63Cu", "quadrupole_coupling_size_MHz": 63.2, "highest_NQR_line_MHz": 36.2}, "Sb": {"Vzz_1e21_V_per_m2": 4.89, "asymmetry": 0.19, "isotope": "121Sb", "quadrupole_coupling_size_MHz": 64.3, "highest_NQR_line_MHz": 19.1}, "P1": {"Vzz_1e21_V_per_m2": -1.36, "asymmetry": 0.75}, "P2": {"Vzz_1e21_V_per_m2": -3.04, "asymmetry": 0.74}, "O1": {"Vzz_1e21_V_per_m2": 11.5, "asymmetry": 0.4, "isotope": "17O", "quadrupole_coupling_size_MHz": 7.1, "highest_NQR_line_MHz": 2.07}, "O2": {"Vzz_1e21_V_per_m2": 8.71, "asymmetry": 0.71, "isotope": "17O", "quadrupole_coupling_size_MHz": 5.39, "highest_NQR_line_MHz": 1.5}, "O3": {"Vzz_1e21_V_per_m2": 10.1, "asymmetry": 0.75, "isotope": "17O", "quadrupole_coupling_size_MHz": 6.25, "highest_NQR_line_MHz": 1.72}, "O4": {"Vzz_1e21_V_per_m2": 9.83, "asymmetry": 0.3, "isotope": "17O", "quadrupole_coupling_size_MHz": 6.09, "highest_NQR_line_MHz": 1.79}, "O5": {"Vzz_1e21_V_per_m2": 11.1, "asymmetry": 0.72, "isotope": "17O", "quadrupole_coupling_size_MHz": 6.85, "highest_NQR_line_MHz": 1.9}, "O6": {"Vzz_1e21_V_per_m2": -10.0, "asymmetry": 0.61, "isotope": "17O", "quadrupole_coupling_size_MHz": 6.22, "highest_NQR_line_MHz": 1.75}}}, "ground_state": {"method": "r²SCAN", "program": "dft", "energy_above_hull_meV_per_atom": 105, "magnetic_order": "antiferromagnetic"}, "notes_on_the_results": {"notes": ["Where the asymmetry is near 1, Vzz's sign and axis say little.", "The remaining notes are on the crystal's structure and ground state.", "In its magnetic order, a distortion strains the crystal by up to 0.2% and shifts atoms by up to 0.04 Å, which is averaged out in the structure that is given.", "The ground state's band edges weren't searched for again with spin–orbit coupling, so its gap with that may be too wide.", "Without a U, the gap in r²SCAN of a compound with moments on an open d shell can be several times too narrow."]}, "run_times": {"this_property": ["r²SCAN single point with electric field gradients (48 atoms, 176 k-points, spin-polarised): 3.2 min on 16 vCPUs (AMD EPYC).", "r²SCAN single point (48 atoms, 176 k-points, spin-polarised): 4.5 min on 16 vCPUs (AMD EPYC).", "Together these used 2.1 vCPU-hours."]}}